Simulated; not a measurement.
{"formula": "V5Fe6Zn", "space_group": "Immm", "property": "magnetic moments under pressure", "method": {"name": "r²SCAN, from cells of slightly less and more volume with the shape and atoms relaxed, at 0 K", "program": "dft", "known_error": "In our tests of r²SCAN on three strongly magnetic metals, the net moment's fall with pressure was within 12% of the measured one in two of them, but three times too small in YFe₂, and in 29 crystals whose d ln m/d ln V was 1 or more, another meta-GGA found no magnetic order in half, and typically differed by a factor of two in the rest."}, "notes": ["r²SCAN can give V, Cr or Mn moments that are too large, or that the real metal lacks, and may then make it far too soft. In one test, on ten metals in which a third or more of the atoms were of those elements and had at least 1 μB, three bulk moduli were 24 to 43% below the measured ones, and the rest within 18%.", "The remaining notes are on the crystal's structure and ground state.", "r²SCAN puts the magnetic metals Cr, Fe and Co too low in energy beside many of their compounds, so one that has been made can seem unstable, most of all where that element is among its competing phases.", "r²SCAN can give a metal moments that are too large, or that the real one lacks, and can choose the wrong order."], "structure": {"cell": {"a": 4.149, "b": 5.888, "c": 12.461}, "sites": [["V", "2a", 0, 0, 0], ["V", "4i", 0, 0, 0.3388], ["V", "4j", 0.5, 0, 0.1682], ["Fe", "4h", 0, 0.2618, 0.5], ["Fe", "8l", 0, 0.2461, 0.1696], ["Zn", "2d", 0.5, 0, 0.5]], "relaxed_in": "r²SCAN", "starting_structure": "a calculated one from the Alexandria database"}, "values": {"log_moment_slope_with_log_volume": 1.78, "hydrostatic_bulk_modulus_GPa": 127}, "ground_state": {"method": "r²SCAN", "program": "dft", "energy_above_hull_meV_per_atom": 83, "magnetic_order": "ferrimagnetic"}, "notes_on_the_results": {"notes": ["With 2% less and more volume (steps of 0.02 in ln V), and the shape and atoms relaxed, in the same magnetic order, the pressure changes by +2.61 and −2.46 GPa, which is a bulk modulus of 127 GPa. Each 1% of volume changes a by 0.32%, b by 0.34% and c by 0.34%.", "The integral of the spin density's size, which is 2.04 μB per atom, changes by −3.70% when squeezed and by +3.40% when stretched, so d ln m/d ln V is 1.78. The net moment changes by −0.165 and +0.141 μB per formula unit."]}, "run_times": {"this_property": ["r²SCAN relaxation in a fixed cell, 8 runs (12 atoms, 560 k-points, spin-polarised): from 16 s (2 steps) to 58 s (4 steps) on 16 vCPUs, summing to 4.6 min."]}}